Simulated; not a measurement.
{"material": "amorphous Ti₇₈Hf₁₆Zr₆ oxide", "family": "optical oxide films and glasses", "design": {"base": "Ti", "second": "Hf", "second_percent": 16, "third": "Zr", "third_percent": 6, "fourth": null, "fourth_percent": 0}, "nominal_atomic_percent": {"Hf": 5.33, "O": 66.67, "Ti": 26.0, "Zr": 2.0}, "method": "The learned potential PET-MAD-S 1.6 cooled 6 melts of about 100 atoms (starting temperature 2700 to 3200 K) at 60 to 190 K/ps, with its pressure corrected to DFT's, to 45% of their starting temperature, and then to 300 K in a few ps. r²SCAN+rVV10 then relaxed each glass's atoms and volume at 0 K. Springs kept the hot anions from pairing. So fast a quench leaves more disorder than a real glass has, and the composition may really crystallise or unmix. VASP then calculated the cells in r²SCAN+rVV10 at one k-point, without spin. A cell counts as relaxed if no force is over 0.15 eV/Å. A learned potential proposes how the ions follow a strain or a field, and directions in which it slides are pinned. That can leave one cell's modulus a fifth too high. The moduli are Voigt's averages, an upper bound. Neighbours are counted within 1.32 times the cation's usual distance to its three nearest anions, and their means are over the cations. The mean bond length averages each kind of bond's median. The formation energy is from the elements' crystals and molecules, whose runs had their own cutoff and k-meshes, with no correction. The electrons' responses are plain r²SCAN's. The spectrum is of independent electrons on a finer mesh, with the empty bands raised by HSE06's shift. Tauc's line is fitted where α is 30,000 to 200,000 per cm, and no gap is given where it ends well below the cells' lowest transitions. The index is at 633 nm, from ε∞ in a finite field, with that spectrum's dispersion.", "check_against_measurements": {"summary": "Against measurements on dense films and bulk glasses of oxides and oxynitrides, this method's mean error, and its root-mean-square error in a change, were: density 1% low and 5% (45 cases); Young's modulus 18% low and 21% (29 cases); index 1% high and 3% (34 cases); dielectric constant κ 3% low and 37% (76 cases); Tauc gap 13% low and 23% (31 cases, and 1 with no value). Over amorphous materials of all sorts, they were 1% high and 2% for 50 bond lengths, and 1% high and 13% for 53 coordination numbers. No formation energy or thermal conductivity was compared.", "properties": {"density": {"bar": "met", "least_change_taken_as_resolved": "12%"}, "Young's modulus": {"bar": "missed, with an error in a change of 21% (23% among films), against a bar of 11% and 64% for predicting no change", "least_change_taken_as_resolved": "26%"}, "refractive index": {"bar": "missed, with an error in a change of 4.1% among films, against a bar of 3.5% and 19% for predicting no change", "least_change_taken_as_resolved": "7%"}, "dielectric constant κ": {"bar": "missed, with an error in a change of 37% (45% among films), against a bar of 15% and 90% for predicting no change", "least_change_taken_as_resolved": "57%"}, "Tauc gap": {"bar": "missed, with an error in a change of 23%, against a bar of 9% and 39% for predicting no change", "least_change_taken_as_resolved": "26%"}, "mean bond length": {"bar": "missed, with an error in a change of 2.7% among films, against a bar of 2% and 22% for predicting no change", "least_change_taken_as_resolved": "4%"}, "mean coordination number": {"bar": "missed, with an error in a change of 13% (15% among films), against a bar of 10% and 69% for predicting no change", "least_change_taken_as_resolved": "17%"}}}, "density_g_per_cm3": {"mean": 4.983, "standard_error": 0.062, "cells": 6}, "youngs_modulus_gpa": {"mean": 137.074, "standard_error": 5.772, "cells": 6}, "refractive_index": {"mean": 2.374, "standard_error": 0.024, "cells": 4}, "static_dielectric_constant": {"mean": 29.355, "standard_error": 2.431, "cells": 4}, "tauc_gap_ev": {"mean": 4.032, "standard_error": 0.031, "cells": 4}, "mean_coordination": {"mean": 5.885, "standard_error": 0.042, "cells": 6}, "mean_bond_length_angstrom": {"mean": 1.985, "standard_error": 0.003, "cells": 6}, "formation_energy_ev_per_atom": {"mean": -3.392, "standard_error": 0.005, "cells": 6}, "reuss_lower_bound_on_youngs_modulus_gpa": 130.001, "neighbours": {"Hf": {"O": {"number": 6.688, "median_distance_angstrom": 2.119}}, "O": {"Hf": {"number": 0.535, "median_distance_angstrom": 2.119}, "Ti": {"number": 2.215, "median_distance_angstrom": 1.941}, "Zr": {"number": 0.192, "median_distance_angstrom": 2.119}}, "Ti": {"O": {"number": 5.679, "median_distance_angstrom": 1.941}}, "Zr": {"O": {"number": 6.417, "median_distance_angstrom": 2.119}}}, "spectrum": {"note": "Near and below the gap it includes the defect states that so fast a quench leaves.", "photon_energy_ev": [3.0, 3.5, 4.0, 4.5, 5.0, 5.5, 6.0, 6.5, 7.0], "epsilon_2": [0.0, 0.0, 0.027, 0.953, 3.633, 5.95, 6.722, 6.208, 5.781]}, "notes_on_the_results": {"remarks": ["1 of the 6 melts showed Bragg peaks at first, and ended amorphous only when cooled again, faster.", "HSE06's highest filled and lowest empty levels at Γ, which may be a defect's, lie 4.05, 4.01, 4.01, 4.19 eV apart in the cells. It puts the six levels on each side of the gap 1.19 eV further apart, on average, than r²SCAN does.", "Tauc's line is fitted to the cells' mean r²SCAN spectrum of independent electrons, raised by that much, where α is 30,000 to 200,000 cm⁻¹. α first reaches 10,000 cm⁻¹ at 4.15 eV and 100,000 cm⁻¹ at 4.60 eV.", "The cells' own indices are 2.429, 2.392, 2.357, 2.315, and those cells' mean density is 5.018 g/cm³."]}, "run_times": ["melt and quench on the learned potential PET-MAD-S 1.6 (with VASP's single points, to correct its pressure), 6 runs (99 to 102 atoms): 6,314 to 12,622 s each on 4 vCPUs (AMD EPYC).", "r²SCAN+rVV10 relaxation in VASP, 6 runs (99 to 102 atoms): 418 to 2,567 s each on 16 vCPUs (AMD EPYC, Intel Xeon).", "r²SCAN response to a field in VASP, 4 runs (99 to 102 atoms): 924 to 2,226 s each on 16 vCPUs (AMD EPYC, Intel Xeon).", "r²SCAN+rVV10 force constants in VASP, 4 runs (99 to 102 atoms): 579 to 912 s each on 16 vCPUs (AMD EPYC, Intel Xeon).", "r²SCAN+rVV10 elastic constants in VASP, 6 runs (99 to 102 atoms): 1,391 to 4,334 s each on 16 vCPUs (AMD EPYC, Intel Xeon).", "HSE06 levels in VASP, 4 runs (99 to 102 atoms): 203 to 434 s each on 16 vCPUs (AMD EPYC, Intel Xeon).", "r²SCAN optical spectrum in VASP, 4 runs (99 to 102 atoms): 825 to 1,357 s each on 16 vCPUs (AMD EPYC, Intel Xeon)."]}